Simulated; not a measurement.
{"formula": "CoNiPd6", "space_group": "P4/mmm", "property": "magnetic moments under pressure", "method": {"name": "r²SCAN, from cells of slightly less and more volume with the shape and atoms relaxed, at 0 K", "program": "dft", "known_error": "In our tests of r²SCAN on three strongly magnetic metals, the net moment's fall with pressure was within 12% of the measured one in two of them, but three times too small in YFe₂, and in 29 crystals whose d ln m/d ln V was 1 or more, another meta-GGA found no magnetic order in half, and typically differed by a factor of two in the rest."}, "notes": ["The remaining notes are on the crystal's structure and ground state.", "r²SCAN puts the magnetic metals Cr, Fe and Co too low in energy beside many of their compounds, so one that has been made can seem unstable, most of all where that element is among its competing phases.", "r²SCAN can give a metal moments that are too large, or that the real one lacks, and can choose the wrong order."], "caution": "Some of these results are doubtful; see the notes after them.", "values": {"log_moment_slope_with_log_volume": null, "hydrostatic_bulk_modulus_GPa": null}, "structure": {"cell": {"a": 3.838, "c": 7.674}, "sites": [["Co", "1a", 0, 0, 0], ["Ni", "1b", 0, 0, 0.5], ["Pd", "1c", 0.5, 0.5, 0], ["Pd", "1d", 0.5, 0.5, 0.5], ["Pd", "4i", 0, 0.5, 0.2508]], "relaxed_in": "r²SCAN", "starting_structure": "a calculated one from the Alexandria database"}, "ground_state": {"method": "r²SCAN", "program": "dft", "energy_above_hull_meV_per_atom": 41, "magnetic_order": "ferromagnetic"}, "notes_on_the_results": {"notes": ["Those differ slightly, which adds to the error of any difference between the runs, and can by itself fail a check.", "Under pressure the cell's shape doesn't follow smoothly, so the numbers that follow may be far off, and don't count as results. With 2% less and more volume (steps of 0.02 in ln V), and the shape and atoms relaxed, in the same magnetic order, the pressure changes by +12.52 and −10.00 GPa, which is a bulk modulus of 563 GPa. Each 1% of volume changes a by 1.24% and c by −1.48%. The integral of the spin density's size, which is 0.73 μB per atom, changes by −3.49% when squeezed and by −2.14% when stretched. Those make no single slope, as where the spin state changes. The squeezed side alone gives a d ln m/d ln V of 1.75 and the stretched side −1.07, and neither counts as a result.", "Its elastic constants didn't settle whether the structure is mechanically stable, and these results are for it with its symmetry kept."]}, "run_times": {"this_property": ["r²SCAN relaxation in a fixed cell, 7 runs (8 atoms, 810 k-points, spin-polarised): from 77 s (2 steps) to 7.6 min (3 steps) on 16 vCPUs, summing to 25 min.", "r²SCAN relaxation in a fixed cell, 3 runs (8 atoms, 810 k-points, spin-polarised, 3 steps): 38 to 60 s each on 16 vCPUs (Intel Xeon), summing to 2.4 min.", "Together these used 7.2 vCPU-hours."]}}